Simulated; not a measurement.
{"formula": "MgInGa2", "space_group": "P4/mmm", "property": "orbital make-up of the electronic states", "method": {"name": "r²SCAN, with Löwdin's projections of the states", "program": "our DFT code", "known_error": "In our tests on 61 crystals, our DFT code and VASP agreed within 0.05 eV on a centre and 1 point on a share nine times in ten, but another choice of orbitals often changes a share by 10 to 60% of itself, and typically moves a centre by 0.1 eV, or by 0.3 for an early metal's d and 0.7 for a metal's p."}, "notes": ["Our DFT code projects the states on free atoms' orbitals, made orthogonal by Löwdin's method, and our own script averages over energy, so counts and shares are approximate.", "A shell's centre is the mean energy of the middle 80% of its filled states, over all its element's atoms, and its marks are the means around their 10% and 90% points. Its count includes its share of the bonds, so a formally empty shell has one too.", "Energies are from the Fermi level, and states are counted down to −17 eV. A shell may have gaps between its marks, so its centre is a mean and needn't be a level. Weight in a distant band can pull a mark far out, and the centre too.", "Densities of states are of both spins, and are converged to about 5%, except beside narrow peaks and in dips. Those at the Fermi level are averaged over about 0.1 eV, so beside a steep edge they take in its tail.", "The rest of the states lies in shells that aren't named, such as most elements' outer s, or in no orbital, as between the atoms. Most metals' empty p shells aren't projected on, so their neighbours' counts and shares take in part of that weight.", "These states are calculated without spin–orbit coupling, which would split In 5p."], "values": {"filled_shells": {"In 5s": {"electrons_per_atom": 1.2, "centre_eV": -5.34, "lower_mark_eV": -9.5, "upper_mark_eV": -1.2}, "In 5p": {"electrons_per_atom": 2.1, "centre_eV": -4.05, "lower_mark_eV": -8.5, "upper_mark_eV": -0.8}, "Ga 4s": {"electrons_per_atom": 1.4, "centre_eV": -5.49, "lower_mark_eV": -9.4, "upper_mark_eV": -1.2}, "Ga 4p": {"electrons_per_atom": 2.2, "centre_eV": -3.56, "lower_mark_eV": -8.1, "upper_mark_eV": -0.7}}, "states_at_the_fermi_level_per_eV_per_atom": 0.35, "mean_states_per_eV_per_atom_in_ranges_from_the_fermi_level": {"−1.5 to 0 eV": 0.36, "−0.3 to 0 eV": 0.32, "0 to 0.3 eV": 0.37, "0 to 1.5 eV": 0.39}, "shares_at_the_fermi_level_percent": {"Ga 4p": 44, "In 5p": 19, "Ga 4s": 17, "In 5s": 7, "the rest": 13}, "states_at_the_fermi_level_per_eV_per_atom_of_its_element": {"In 5s": 0.11, "In 5p": 0.26, "Ga 4s": 0.12, "Ga 4p": 0.31}}, "structure": {"cell": {"a": 4.38, "c": 4.181}, "sites": [["Mg", "1a", 0, 0, 0], ["In", "1c", 0.5, 0.5, 0], ["Ga", "2e", 0, 0.5, 0.5]], "relaxed_in": "r²SCAN", "starting_structure": "a calculated one from the Alexandria database"}, "ground_state": {"method": "r²SCAN", "program": "our DFT code", "energy_above_hull_meV_per_atom": 92, "magnetic_order": "none"}, "notes_on_the_results": {"notes": ["Within 1.5 eV of the Fermi level the density of states, per eV and atom and averaged over about 0.1 eV, is highest (0.45) at +1.45 eV. Within 1.5 eV of the Fermi level it is lowest (0.32) at −0.15 eV."]}, "run_times": {"this_property": ["Our DFT code, r²SCAN single point with density of states (4 atoms, 576 k-points, 3,600-point k-mesh for the density of states): 16 s on 4 vCPUs (AMD EPYC)."]}}